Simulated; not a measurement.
{"formula": "InAl3P4", "space_group": "P-43m", "property": "a dopant's or impurity's charge states, levels and formation energy", "of": {"defect": "Au on In's site"}, "series": ["Guests on In's site in InAl3P4 (P-43m)", "Au on In's site in different crystals"], "results": {"r²SCAN": {"method": {"name": "r²SCAN supercell at one k-point, searched from several starting structures in PBEsol, corrected for its size, and set against HSE06's band edges, with the energies of the states that are stable or nearly so from a larger supercell of 96 atoms", "program": "VASP 6.6.1 for the supercells and the alignment of the band edges, and our DFT code for the host's permittivities, gap in HSE06 and competing phases, with our own scripts for the search, the relaxations and the size correction", "known_error": "As it's run here, against 33 measured levels of 4d and 5d metals on a site (21 in Si or Ge), this method was 0.18 eV off on average, or 14% of the gap (35% at worst), and mostly too high, where guessing mid-gap is 26% off. Any that it didn't find in the gap (5) count as at its edge. That passed our mark. The tests of the method as it's run here weren't blind: the calculation, and our rules for which values count, were refined after results on those cases had been seen, though nothing was fitted to them. Formation energies were checked only for 8 interstitial 3d metals in Si, and were 0.43 eV (16%) from measured ones on average, and mostly too low.", "formation_energies": "They are VASP's, all raised by 0.01 eV, which is our DFT code's difference from it on single points at a charge of −1, each with its own elements. That is because VASP's PAW files here are lighter."}, "values": {"host_band_gap_in_HSE06_eV": 2.4, "stable_charges": [1, 0, -1, -2], "transition_levels": [{"charges": "+1/0", "above_valence_band_eV": 0.36, "below_conduction_band_eV": 2.04}, {"charges": "0/-1", "above_valence_band_eV": 1.03, "below_conduction_band_eV": 1.37}, {"charges": "-1/-2", "above_valence_band_eV": 1.47, "below_conduction_band_eV": 0.93}], "formation_energy_with_fermi_level_at_valence_band_top_eV": {"+2": 1.88, "+1": 1.61, "0": 1.97, "-1": 3.0, "-2": 4.47}, "formation_energy_with_fermi_level_in_mid_gap_eV": 1.8, "growth_for_these_energies": {"favours_the_defect": "most", "chemical_potentials_from_elements_at_0_K_eV": {"Au": -0.06, "In": -0.5}, "in_equilibrium_with": ["the phases into which the crystal would decompose, in its place", "solid AuP from Alexandria", "solid InP from the Materials Project"]}, "unpaired_electrons": {"+1": 3, "0": null, "-1": 1, "-2": 0}, "capture_of_a_carrier": {"charge_before": 0, "captures": "electron", "zero_phonon_line_eV": 1.37, "relaxation_energy_eV": 0.18, "mean_phonon_energy_meV": 38, "huang_rhys_factor": 4.7, "classical_barrier_to_nonradiative_capture_eV": 1.95, "emission_peak_if_radiative_eV": 1.19, "emission_width_at_300_K_eV": 0.25}}, "bader_charges": {"method": "Bader's partition of r²SCAN's density in our DFT code, on VASP's structures and spins, in units of e. They are usually much smaller than formal charges.", "by_the_cell's_charge": {"+1": {"guest": -0.1, "atom_that_it_replaces": 0.95, "nearest_neighbours": [{"element": "P", "count": 4, "mean_charge": -1.51, "in_the_perfect_crystal": -1.89}]}, "0": {"guest": -0.14, "atom_that_it_replaces": 0.95, "nearest_neighbours": [{"element": "P", "count": 4, "mean_charge": -1.63, "in_the_perfect_crystal": -1.89}]}, "−1": {"guest": -0.18, "atom_that_it_replaces": 0.95, "nearest_neighbours": [{"element": "P", "count": 4, "mean_charge": -1.76, "in_the_perfect_crystal": -1.89}]}, "−2": {"guest": -0.25, "atom_that_it_replaces": 0.95, "nearest_neighbours": [{"element": "P", "count": 4, "mean_charge": -1.89, "in_the_perfect_crystal": -1.89}]}}}, "second_code": {"method": "Our DFT code repeated the stable states in r²SCAN as single points on VASP's structures and spins, with its own PAW files and its own energies of the elements. It then searched each for a lower electronic state, with the spin free and the atoms held. The structures, the band edges, any change in a larger supercell and any hydrogen-like estimate are taken from the first calculation, so those aren't checked.", "levels_above_valence_band": {"(+1/0)": {"VASP_eV": 0.36, "dft_eV": 0.36, "difference_as_percent_of_the_gap": 0.1}, "(0/−1)": {"VASP_eV": 1.03, "dft_eV": 1.03, "difference_as_percent_of_the_gap": -0.2}, "(−1/−2)": {"VASP_eV": 1.47, "dft_eV": 1.47, "difference_as_percent_of_the_gap": -0.2}}, "formation_energy_from_the_elements_in_mid_gap": {"VASP_eV": 2.23, "dft_eV": 2.24, "difference_as_percent": 0.6}, "search_by_charge": {"+1": "It found no state more than 0.05 eV lower.", "0": "It found no state more than 0.05 eV lower.", "−1": "It found no state more than 0.05 eV lower.", "−2": "It found no state more than 0.05 eV lower."}}, "g0w0": {"method": "Our DFT code ran G₀W₀ from r²SCAN, without spin–orbit coupling, on the host's own cell, with a k-mesh of 3×3×3, and on the defect's closed shells, with the supercell's 48 sites and one k-point. A closed shell's quasiparticle gives the level with the atoms held, and our own code corrects that for the cell's size, taking its charge as a point. VASP's energy of the relaxation that follows is added where an electron leaves, and subtracted where one arrives. A level that takes several electrons at once is the mean of its steps. These levels weren't converged in the cell's size or checked against measurements, and a d or f level can depend strongly on the functional from which G₀W₀ starts.", "host's_gap_eV": 2.68, "levels": {"(−1/−2)": {"r²SCAN's_level_as_percent_of_HSE06's_gap": 61, "G₀W₀'s_level_above_its_valence_band_eV": 1.52, "as_percent_of_its_gap": 57, "steps": [{"from_charge": -2, "to_charge": -1, "G₀W₀'s_level_with_the_atoms_held_eV": 1.38, "r²SCAN's_relaxation_energy_eV": 0.18, "change_in_a_larger_supercell_eV": -0.04}]}}}}, "HSE06": {"method": {"name": "HSE06 supercell at one k-point, with the atoms relaxed from where r²SCAN left them after a search in PBEsol, and corrected for its size, with r²SCAN's changes of energy in a larger supercell of 96 atoms", "program": "Our DFT code, after the semilocal runs in VASP 6.6.1, with our own scripts for the search, the relaxations and the size correction", "known_error": "As it's run here, against 33 measured levels of 4d and 5d metals on a site (21 in Si or Ge), this method was 0.12 eV off on average, or 10% of the gap (32% at worst), and mostly too high, where guessing mid-gap is 26% off. Any that it didn't find in the gap (6) count as at its edge. That passed our mark. The tests of the method as it's run here weren't blind: the calculation, and our rules for which values count, were refined after results on those cases had been seen, though nothing was fitted to them."}, "values": {"host_band_gap_eV": 2.4, "stable_charges": [1, 0, -1, -2], "transition_levels": [{"charges": "+1/0", "above_valence_band_eV": 0.25, "below_conduction_band_eV": 2.15}, {"charges": "0/-1", "above_valence_band_eV": 0.91, "below_conduction_band_eV": 1.49}, {"charges": "-1/-2", "above_valence_band_eV": 1.35, "below_conduction_band_eV": 1.05}], "capture_of_a_carrier": {"charge_before": -2, "captures": "hole", "zero_phonon_line_eV": 1.35, "relaxation_energy_eV": 0.21, "mean_phonon_energy_meV": 37, "huang_rhys_factor": 5.7, "classical_barrier_to_nonradiative_capture_eV": 1.53, "emission_peak_if_radiative_eV": 1.14, "emission_width_at_300_K_eV": 0.27}}}, "DD-RSH-CAM": {"method": {"name": "DD-RSH-CAM supercell at one k-point, with the atoms relaxed from where r²SCAN left them after a search in PBEsol, and corrected for its size, with r²SCAN's changes of energy in a larger supercell of 96 atoms", "program": "Our DFT code, after the semilocal runs in VASP 6.6.1, with our own scripts for the search, the relaxations and the size correction", "known_error": "As it's run here, against 31 measured levels of 4d and 5d metals on a site (21 in Si or Ge), this method was 0.17 eV off on average, or 13% of the gap (32% at worst), and mostly too high, where guessing mid-gap is 25% off. Any that it didn't find in the gap (6) count as at its edge. That passed our mark. It gave no value for 2 more. The tests of the method as it's run here weren't blind: the calculation, and our rules for which values count, were refined after results on those cases had been seen, though nothing was fitted to them."}, "values": {"host_band_gap_eV": 2.55, "stable_charges": [1, 0, -1, -2], "transition_levels": [{"charges": "+1/0", "above_valence_band_eV": 0.36, "below_conduction_band_eV": 2.18}, {"charges": "0/-1", "above_valence_band_eV": 1.01, "below_conduction_band_eV": 1.54}, {"charges": "-1/-2", "above_valence_band_eV": 1.42, "below_conduction_band_eV": 1.12}], "capture_of_a_carrier": {"charge_before": -2, "captures": "hole", "zero_phonon_line_eV": 1.42, "relaxation_energy_eV": 0.21, "mean_phonon_energy_meV": 37, "huang_rhys_factor": 5.7, "classical_barrier_to_nonradiative_capture_eV": 1.74, "emission_peak_if_radiative_eV": 1.21, "emission_width_at_300_K_eV": 0.27}}}}, "agreement": "The functionals r²SCAN, HSE06 and DD-RSH-CAM agree that this defect can turn positive (a donor level) or negative (an acceptor level), and that it is stable at a charge of +1, 0, −1 and −2. A level counts here however deep it is, and needn't dope the crystal. Of the levels that can be compared, (+1/0) differs most: r²SCAN, HSE06 and DD-RSH-CAM put it 15%, 10% and 14% of the way up their gaps, and differ by 5% of the gap. These results aren't independent: the hybrids start from r²SCAN's structures and spins, or from each other's, and try no other charge, and r²SCAN takes HSE06's band edges.", "formation_energy_from_the_elements_in_mid_gap": {"about": "The guest comes from its element at 0 K, and any atom that it replaces returns to its own, so no compound limits their chemical potentials. The Fermi level is in the middle of HSE06's gap, and each method has its own lowest charge there. The elements have r²SCAN's structures and magnetic orders in each method, but for weak moments and moves worth under 0.05 eV, and any change that r²SCAN found in a larger supercell is added in each. Unless it's noted otherwise, the r²SCAN and rev-vdW-DF2 values are VASP's, shifted by our DFT code's difference from it on single points in r²SCAN. The HSE06 value comes from the same code and supercells as its levels, with no dispersion forces. The rev-vdW-DF2 value comes from single points in VASP on r²SCAN's structures and spins, at each charge within 0.5 eV of the lowest in r²SCAN. HSE06's and rev-vdW-DF2's formation energies haven't been checked against measurements.", "r²SCAN": {"program": "VASP, shifted towards our DFT code", "charge": -1, "energy_eV": 2.24}, "HSE06": {"program": "our DFT code", "charge": -1, "energy_eV": 2.23, "by_charge_with_fermi_level_at_valence_band_top_eV": {"+1": 2.27, "0": 2.52, "−1": 3.43, "−2": 4.78}}, "rev-vdW-DF2": {"program": "VASP, shifted towards our DFT code", "charge": -1, "energy_eV": 1.86}, "agreement": {"on_the_sign": "they agree", "spread_eV": 0.38, "spread_as_percent_of_the_mean_size": 18}}, "explaining_quantities": {"about": "These are for the first supercell, and the charges that came out stable, except those whose energy is only an estimate. Each functional relaxes from the last one's structure, and stops once it's predicted to gain under 8 meV more (16 in r²SCAN, after its first step), so distances may be a few hundredths of an Å off its own minimum, or still the last one's. One k-point can split bonds that should be equal, by as much as 6% for a soft centre in a narrow gap, and so a splitting of that size doesn't show a real distortion. A guest's move off its site may be false too. Orbitals are Kohn–Sham ones at the supercell's one k-point, which misses the band edges, and count from that functional's own valence-band top with no correction for the cell's charge, so they aren't transition levels. The nearest atoms needn't all be bonded.", "host_band_edges_on_r²SCAN's_structure_with_the_mean_potentials_aligned": {"r²SCAN": {"valence_band_top_eV": 0.0, "conduction_band_bottom_eV": 2.06}, "HSE06": {"valence_band_top_eV": -0.28, "conduction_band_bottom_eV": 2.12}}, "host_static_permittivity_in_r²SCAN_principal_values": [10.2, 10.2, 10.2], "r²SCAN": {"moments_and_shares": "within VASP's atomic spheres", "nearest_atoms_of_the_replaced_atom_Å": {"P": [2.52, 2.52, 2.52, 2.52]}, "by_charge": {"+1": {"nearest_atoms_Å": {"P": [2.45, 2.46, 2.46, 2.46]}, "guest_off_its_site_Å": 0.01, "largest_move_of_a_host_atom_Å": 0.07, "the_cell's_moment_μB": 3, "moment_on_the_guest_μB": 0.45, "highest_filled_orbital": {"eV": -0.22, "percent_on_the_guest": 23}, "lowest_empty_orbital": {"eV": 0.26, "percent_on_the_guest": 32}}, "0": {"is_settled": false, "nearest_atoms_Å": {"P": [2.41, 2.42, 2.49, 2.49]}, "guest_off_its_site_Å": 0.13, "largest_move_of_a_host_atom_Å": 0.12, "the_cell's_moment_μB": 2, "moment_on_the_guest_μB": 0.34, "highest_filled_orbital": {"eV": 0.13, "percent_on_the_guest": 32}, "lowest_empty_orbital": {"eV": 0.6, "percent_on_the_guest": 34}}, "-1": {"nearest_atoms_Å": {"P": [2.44, 2.44, 2.45, 2.45]}, "guest_off_its_site_Å": 0.02, "largest_move_of_a_host_atom_Å": 0.12, "the_cell's_moment_μB": 1, "moment_on_the_guest_μB": 0.2, "highest_filled_orbital": {"eV": 0.49, "percent_on_the_guest": 36}, "lowest_empty_orbital": {"eV": 0.86, "percent_on_the_guest": 39}}, "-2": {"nearest_atoms_Å": {"P": [2.44, 2.45, 2.45, 2.46]}, "guest_off_its_site_Å": 0.01, "largest_move_of_a_host_atom_Å": 0.08, "the_cell's_moment_μB": 0, "highest_filled_orbital": {"eV": 0.79, "percent_on_the_guest": 42}, "lowest_empty_orbital": {"eV": 2.59, "percent_on_the_guest": 2}}}}, "HSE06": {"moments_and_shares": "Hirshfeld's and Voronoi's, in our DFT code", "nearest_atoms_of_the_replaced_atom_Å": {"P": [2.52, 2.52, 2.52, 2.52]}, "by_charge": {"+1": {"nearest_atoms_Å": {"P": [2.46, 2.46, 2.46, 2.46]}, "guest_off_its_site_Å": 0.01, "largest_move_of_a_host_atom_Å": 0.07, "the_cell's_moment_μB": 3, "moment_on_the_guest_μB": 0.62, "highest_filled_orbital": {"eV": -0.3, "percent_on_the_guest": 12}, "lowest_empty_orbital": {"eV": 0.64, "percent_on_the_guest": 20}}, "0": {"nearest_atoms_Å": {"P": [2.4, 2.41, 2.49, 2.49]}, "guest_off_its_site_Å": 0.14, "largest_move_of_a_host_atom_Å": 0.12, "the_cell's_moment_μB": 2, "moment_on_the_guest_μB": 0.45, "highest_filled_orbital": {"eV": 0.06, "percent_on_the_guest": 18}, "lowest_empty_orbital": {"eV": 0.98, "percent_on_the_guest": 21}}, "-1": {"nearest_atoms_Å": {"P": [2.44, 2.44, 2.45, 2.45]}, "guest_off_its_site_Å": 0.02, "largest_move_of_a_host_atom_Å": 0.12, "the_cell's_moment_μB": 1, "moment_on_the_guest_μB": 0.26, "highest_filled_orbital": {"eV": 0.43, "percent_on_the_guest": 21}, "lowest_empty_orbital": {"eV": 1.24, "percent_on_the_guest": 24}}, "-2": {"nearest_atoms_Å": {"P": [2.44, 2.45, 2.45, 2.45]}, "guest_off_its_site_Å": 0.01, "largest_move_of_a_host_atom_Å": 0.07, "the_cell's_moment_μB": 0, "highest_filled_orbital": {"eV": 0.69, "percent_on_the_guest": 24}, "lowest_empty_orbital": {"eV": 2.96, "percent_on_the_guest": 1}}}}, "DD-RSH-CAM": {"moments_and_shares": "Hirshfeld's and Voronoi's, in our DFT code", "nearest_atoms_of_the_replaced_atom_Å": {"P": [2.52, 2.52, 2.52, 2.52]}, "by_charge": {"+1": {"nearest_atoms_Å": {"P": [2.47, 2.47, 2.47, 2.47]}, "guest_off_its_site_Å": 0.01, "largest_move_of_a_host_atom_Å": 0.06, "the_cell's_moment_μB": 3, "moment_on_the_guest_μB": 0.58, "highest_filled_orbital": {"eV": -0.32, "percent_on_the_guest": 11}, "lowest_empty_orbital": {"eV": 0.86, "percent_on_the_guest": 18}}, "0": {"nearest_atoms_Å": {"P": [2.41, 2.42, 2.5, 2.5]}, "guest_off_its_site_Å": 0.14, "largest_move_of_a_host_atom_Å": 0.12, "the_cell's_moment_μB": 2, "moment_on_the_guest_μB": 0.42, "highest_filled_orbital": {"eV": 0.08, "percent_on_the_guest": 16}, "lowest_empty_orbital": {"eV": 1.19, "percent_on_the_guest": 19}}, "-1": {"no_atom_moved_in_this_functional": true, "nearest_atoms_Å": {"P": [2.44, 2.44, 2.45, 2.45]}, "guest_off_its_site_Å": 0.02, "largest_move_of_a_host_atom_Å": 0.12, "the_cell's_moment_μB": 1, "moment_on_the_guest_μB": 0.25, "highest_filled_orbital": {"eV": 0.43, "percent_on_the_guest": 18}, "lowest_empty_orbital": {"eV": 1.43, "percent_on_the_guest": 23}}, "-2": {"nearest_atoms_Å": {"P": [2.45, 2.45, 2.46, 2.46]}, "guest_off_its_site_Å": 0.01, "largest_move_of_a_host_atom_Å": 0.07, "the_cell's_moment_μB": 0, "highest_filled_orbital": {"eV": 0.66, "percent_on_the_guest": 21}, "lowest_empty_orbital": {"eV": 3.12, "percent_on_the_guest": 1}}}}}, "structure": {"host": {"relaxed_in": "r²SCAN", "relaxed_by": "our DFT code", "cell": {"a": 5.579}, "sites": [["In", "1a", 0, 0, 0], ["Al", "3c", 0, 0.5, 0.5], ["P", "4e", 0.261, 0.261, 0.261]], "starting_structure": "an ordered model of a disordered alloy, made by putting other elements into a structure from the Materials Project or the Crystallography Open Database and relaxing it with the learned potential PET-OMat"}, "defect_in_r²SCAN": {"supercell_vectors_Å": [[-5.579, -5.579, 5.579], [-5.579, 5.579, 5.579], [-5.579, 0.0, -11.159]], "the_16_nearest_atoms_from_the_guest_by_charge_Å": {"+1": [["P", 1.42, 1.42, 1.41], ["P", -1.42, 1.42, -1.42], ["P", 1.42, -1.42, -1.42], ["P", -1.43, -1.42, 1.42], ["Al", 0.04, -2.78, 2.78], ["Al", -0.04, -2.78, -2.78], ["Al", 2.78, -2.78, 0.03], ["Al", -2.78, -2.78, -0.04], ["Al", -0.03, 2.78, 2.78], ["Al", 2.79, -0.03, 2.78], ["Al", 0.03, 2.78, -2.79], ["Al", -2.79, 2.79, 0.03], ["Al", -2.79, 0.03, 2.79], ["Al", -2.79, -0.03, -2.79], ["Al", 2.79, 2.79, -0.04], ["Al", 2.79, 0.03, -2.8]], "0, not settled": [["P", 1.5, -1.24, -1.44], ["P", -1.5, -1.22, 1.46], ["P", -1.43, 1.52, -1.35], ["P", 1.41, 1.52, 1.38], ["Al", -0.01, -2.6, -2.74], ["Al", 0.0, -2.6, 2.76], ["Al", 2.8, -2.62, 0.0], ["Al", -2.8, -2.62, 0.02], ["Al", -2.79, 0.12, -2.75], ["Al", 2.78, 0.12, 2.77], ["Al", 0.0, 2.88, -2.74], ["Al", 2.82, 0.15, -2.8], ["Al", -0.02, 2.88, 2.76], ["Al", -2.83, 0.15, 2.83], ["Al", 2.78, 2.9, -0.02], ["Al", -2.79, 2.9, 0.04]], "-1": [["P", 1.45, -1.33, -1.45], ["P", -1.46, -1.32, 1.45], ["P", 1.43, 1.36, 1.45], ["P", -1.45, 1.36, -1.44], ["Al", 2.76, -2.7, -0.02], ["Al", 0.01, -2.71, -2.76], ["Al", -0.03, -2.7, 2.76], ["Al", -2.77, -2.7, 0.02], ["Al", 2.75, 2.74, 0.02], ["Al", -0.02, 2.74, -2.76], ["Al", -2.76, 2.74, -0.01], ["Al", 0.01, 2.74, 2.76], ["Al", 2.79, 0.03, 2.81], ["Al", -2.81, 0.03, -2.8], ["Al", 2.81, 0.0, -2.81], ["Al", -2.82, 0.01, 2.81]], "-2": [["P", 1.41, -1.41, -1.41], ["P", -1.42, -1.41, 1.42], ["P", 1.4, 1.42, 1.42], ["P", -1.42, 1.42, -1.41], ["Al", 2.75, -0.03, -2.75], ["Al", 2.74, 0.05, 2.76], ["Al", 2.74, 2.76, 0.04], ["Al", -2.76, 0.05, -2.75], ["Al", 2.75, -2.76, -0.04], ["Al", -0.03, 2.76, -2.75], ["Al", -2.75, 2.76, -0.02], ["Al", 0.02, 2.76, 2.76], ["Al", 0.04, -2.76, -2.76], ["Al", -2.76, -2.76, 0.05], ["Al", -2.76, -0.03, 2.76], ["Al", -0.06, -2.76, 2.77]]}}}, "notes": {"on all the methods": ["Charges from +4 to −2 were calculated, in a supercell of 48 atoms whose images lie 9.7 Å apart. There, at one mean-value k-point, away from Γ, VASP relaxed 51 defect structures with PBEsol, and then, with r²SCAN, the best at each charge that the defect held. A relaxation stops, often at its first step in the second functional, once it is predicted to gain under 4 meV more in the first or 8 meV in the second (16 after its first step), and that gain is counted. One that runs out of steps may have up to 50 meV left. The size correction (after Kumagai and Oba) uses a static permittivity of 10.2. Of the structures in PBEsol, 28 began from random distortions, at charges of +2, +1, 0, −1 and −2. Where PBEsol left other forms near the best there, the lowest few were relaxed in r²SCAN too. That stage found no clearly lower state that is counted.", "An electron that might trap itself beside it wasn't sought.", "Only the nearest neighbours are listed, so longer bonds may be left out.", "Every value leaves out spin–orbit coupling, which in r²SCAN narrows the host's gap by 0.04 eV (2%). It is strong in the 5d shell of Au, so any level or spin that involves that shell is less sure.", "The host was relaxed with its symmetry kept. On a coarser k-mesh that both codes took, VASP's gap with the supercell's PAW files differs from our DFT code's in HSE06 by +0.001 eV (+0.1%), and in DD-RSH-CAM by +0.004 eV (+0.1%).", "DD-RSH-CAM's share of exact exchange comes from the electronic permittivity in r²SCAN, and wasn't made self-consistent. Fitted to the screening in the random-phase approximation on r²SCAN's bands, its inverse range is 1.23 Å⁻¹.", "The search can still miss a lower structure. In 91 settled defects of a random sample, twelve further random starting structures at each charge that they held lowered the least energy at some Fermi level by over 0.1 eV in 11, in r²SCAN's first supercell. The median of those falls was 0.4 eV (17% of the gap), and the largest 1.9 eV. Counting unstable charges too, 27 of 424 states fell by over 0.1 eV. This record's values include no such further random structures.", "To scale any error here, 0.1 eV is 4.2% of this crystal's gap in HSE06. The tests and other runs of ours that the methods' notes cite mostly used earlier builds of the programs."], "on r²SCAN": ["Aligned by the mean electrostatic potential, HSE06's valence-band top lies 0.28 eV below r²SCAN's, and its conduction-band bottom 0.06 eV above r²SCAN's, whose gap is 2.06 eV with the supercell's settings. Unless it is said below, a deep level stays put while those edges move, so its depth changes by that edge's shift.", "With r²SCAN, VASP also relaxed the states that are stable or nearly so in a larger supercell, of 96 atoms whose images lie 13.7 Å apart, and corrected them likewise. That changed their energies by −0.14 eV at +1, −0.10 eV at 0, −0.02 eV at −1 and −0.06 eV at −2. One more state was run in that cell, but at a charge of +2, a carrier that was held in the first cell didn't stay localised there by our test, which can be too strict, so its energy is less sure. The results include those changes, while the structures and the relaxation that follows a capture are the first cell's. Any other charge takes the change of the nearest one that was repeated. Counting from the valence-band top, the first cell alone gave (+1/0) at 0.32 eV; (0/−1) at 0.96 eV; (−1/−2) at 1.51 eV.", "At a charge of 0, with two unpaired electrons and 64% of the atoms' spin on one Au and two P, it has 4 P at 2.41 to 2.49 Å, where In had 4 P at 2.52 Å. At a charge of −1, with one unpaired electron and 35% of the atoms' spin on one Au, it has 4 P at 2.45 Å, where In had 4 P at 2.52 Å. At a charge of +1, with three unpaired electrons and 78% of the atoms' spin on one Au and four P, it has 4 P at 2.46 Å, where In had 4 P at 2.52 Å. At a charge of −2, it has 4 P at 2.45 Å, where In had 4 P at 2.52 Å.", "These energies put the crystal 12 meV per atom above its competing phases of other formulas, which is within the functional's error, so it is taken as level with them, which narrows the chemical potentials' range or fixes them.", "At a charge of 0 the defect can capture an electron from the conduction-band bottom, which frees 1.37 eV. The atoms then move, by 2.2 amu^½ Å in mass-weighted distance, and give 0.18 eV to phonons, so the emission peaks at 1.19 eV. Of that relaxation, 0.05 eV is the correction for the cell's size, mostly for the ions' polarisation beyond it. The motion and its forces are only those within the cell. By the forces that set off that motion, the phonons' mean energy is 38 meV, and so the Huang–Rhys factor is 4.7. That makes the band 0.20 eV wide at half its height in the cold, and 0.25 eV at 300 K. The two states' parabolas cross 1.9 eV up, which is the classical barrier to capture without light. Any error in HSE06's gap passes into these energies. Stiff modes rule the phonons' mean energy, so the Huang–Rhys factor is a lower bound. This isn't the light of a transition within Au's own d or f shells, which wasn't calculated. In our tests of an earlier version of this method in GaN, emission peaks were 0.15 to 0.9 eV too low, or 4 to 26% of its gap.", "Where Au has a partly filled d or f shell, its levels are less sure, since r²SCAN misplaces such a shell. The spin isn't settled, since in the first supercell, with no unpaired electrons the charge of 0 lies only about 0.01 eV higher than with two.", "These numbers aren't settled, and are only for information. With the Fermi level at the valence-band top, the formation energy came out at 4.43 eV at a charge of +4.", "With the Fermi level at the valence-band top, the formation energy is 2.97 eV at a charge of +3. By these runs that charge is never stable, and in a larger cell the defect may not keep it.", "With the Fermi level less than 0.16 eV below the conduction-band bottom its energy is below zero, so it would form until it had pushed the Fermi level back.", "HSE06 often makes so wide a gap too narrow, by a few tenths of an eV or, in the widest, by over 2 eV, so levels may lie further from one edge or both than is given, and one just inside the true gap may be missed. The edges' error also passes into the formation energies of charged states, and of those with a shallow or localised carrier.", "The chemical potentials rest on energies at 0 K in r²SCAN, by our DFT code, of the elements, the host and any competing phases, each relaxed within its symmetry and searched for lower magnetic states in small cells. Those phases were picked from lists of known and predicted crystals by earlier calculations and learned potentials' estimates, so one may have been missed. Unmeasured cells that seem to be only the host with a little of the guest weren't counted.", "The formation energy depends only on the difference between the two chemical potentials, and other pairs may give the same.", "The potentials depend on a compound of which our lists have no measured structure. If it isn't really so stable, the defect would usually cost less."], "on HSE06": ["Our DFT code then relaxed the perfect cell and eight of the defect's structures in HSE06, on the same lattice. The perfect cell's atoms moved by up to 0.01 Å, which gained 0.00 eV, and the defect's structures were given the same moves beforehand. The valence-band top and the gap of 2.40 eV are HSE06's by our DFT code for the crystal's own cell, whose atoms were relaxed likewise, but on a k-mesh and with its symmetry kept. That hardly changed the gap.", "At each structure's end our DFT code searched for a lower electronic state, with the net spin free. The atoms were held in that search, so it can miss a state that is lower only once they have moved. For the states that count it found none more than 0.03 eV lower.", "With r²SCAN, VASP also relaxed the states that are stable or nearly so in a larger supercell, of 96 atoms whose images lie 13.7 Å apart, and corrected them likewise. That changed their energies by −0.14 eV at +1, −0.10 eV at 0, −0.02 eV at −1 and −0.06 eV at −2. One more state was run in that cell, but at a charge of +2, a carrier that was held in the first cell didn't stay localised there by our test, which can be too strict, so its energy is less sure. HSE06 wasn't run in that cell, and its energies at those charges are given the same changes. Any other charge takes the change of the nearest one that was repeated.", "As the Fermi level rises through the gap, the defect's charge goes from +1 to 0, then −1, then −2. (+1/0) lies 0.25 eV above the valence-band top and 2.15 eV below the conduction-band bottom. (0/−1) lies 0.91 eV above the valence-band top and 1.49 eV below the conduction-band bottom. (−1/−2) lies 1.35 eV above the valence-band top and 1.05 eV below the conduction-band bottom.", "Counting from the valence-band top, the study from r²SCAN's energies, in the same gap, has (+1/0) at 0.36 eV; (0/−1) at 1.03 eV; (−1/−2) at 1.47 eV.", "At a charge of 0, with two unpaired electrons and 56% of the atoms' spin on one Au and two P, it has 4 P at 2.40 to 2.49 Å, where In had 4 P at 2.52 Å. At a charge of +1, with three unpaired electrons and 69% of the atoms' spin on one Au and four P, it has 4 P at 2.46 Å, where In had 4 P at 2.52 Å. At a charge of −1, with one unpaired electron and 61% of the atoms' spin on one Au and three P, it has 4 P at 2.44 Å, where In had 4 P at 2.52 Å. At a charge of −2, it has 4 P at 2.45 Å, where In had 4 P at 2.52 Å.", "The defect's own relaxation in HSE06 gained 0.02 eV at +4, 0.01 eV at +3, 0.01 eV at +2, 0.00 eV at +1, 0.00 eV at 0, 0.00 eV at −1 and 0.00 eV at −2.", "At a charge of −2 the defect can capture a hole from the valence-band top, which frees 1.35 eV. The atoms then move, by 1.9 amu^½ Å in mass-weighted distance, and give 0.21 eV to phonons, so the emission peaks at 1.14 eV. Of that relaxation, 0.05 eV is the correction for the cell's size, mostly for the ions' polarisation beyond it. The motion and its forces are only those within the cell. By the forces that set off that motion, the phonons' mean energy is 37 meV, and so the Huang–Rhys factor is 5.7. That makes the band 0.21 eV wide at half its height in the cold, and 0.27 eV at 300 K. The two states' parabolas cross 1.5 eV up, which is the classical barrier to capture without light. Any error in HSE06's gap passes into these energies. Stiff modes rule the phonons' mean energy, so the Huang–Rhys factor is a lower bound. This isn't the light of a transition within Au's own d or f shells, which wasn't calculated. This hybrid's light, as it's calculated here, wasn't checked against measurement.", "Where Au has a partly filled d or f shell, its levels are less sure, since its starting structures and spins come from semilocal functionals, and a hybrid too can misplace such a shell.", "HSE06 often makes so wide a gap too narrow, by a few tenths of an eV or, in the widest, by over 2 eV, so levels may lie further from one edge or both than is given, and one just inside the true gap may be missed.", "The search can miss holes that are trapped on separate anions, and the hybrid was given a further start for them only where its notes say so, on one choice of atoms. So a state with several holes may lie lower than any here, by some tenths of an eV or more, which would move or add levels on the valence band's side."], "on DD-RSH-CAM": ["Our DFT code then relaxed the perfect cell and eight of the defect's structures in DD-RSH-CAM, on the same lattice. The perfect cell's atoms hardly moved. The valence-band top and the gap of 2.55 eV are DD-RSH-CAM's by our DFT code for the crystal's own cell, whose atoms were relaxed likewise, but on a k-mesh and with its symmetry kept. That hardly changed the gap. DD-RSH-CAM's share of exact exchange falls from 100% at short range to 13% at long range, which is the inverse of the crystal's electronic permittivity, and is half way between at 0.4 Å.", "At each structure's end our DFT code searched for a lower electronic state, with the net spin free. The atoms were held in that search, so it can miss a state that is lower only once they have moved. For the states that count it found none more than 0.03 eV lower.", "With r²SCAN, VASP also relaxed the states that are stable or nearly so in a larger supercell, of 96 atoms whose images lie 13.7 Å apart, and corrected them likewise. That changed their energies by −0.14 eV at +1, −0.10 eV at 0, −0.02 eV at −1 and −0.06 eV at −2. One more state was run in that cell, but at a charge of +2, a carrier that was held in the first cell didn't stay localised there by our test, which can be too strict, so its energy is less sure. DD-RSH-CAM wasn't run in that cell, and its energies at those charges are given the same changes. Any other charge takes the change of the nearest one that was repeated.", "As the Fermi level rises through the gap, the defect's charge goes from +1 to 0, then −1, then −2. (+1/0) lies 0.36 eV above the valence-band top and 2.18 eV below the conduction-band bottom. (0/−1) lies 1.01 eV above the valence-band top and 1.54 eV below the conduction-band bottom. (−1/−2) lies 1.42 eV above the valence-band top and 1.12 eV below the conduction-band bottom.", "Counting from the valence-band top, the study from r²SCAN's energies, in HSE06's gap of 2.4 eV, has (+1/0) at 0.36 eV; (0/−1) at 1.03 eV; (−1/−2) at 1.47 eV. That puts (+1/0) 2.04 eV, (0/−1) 1.37 eV and (−1/−2) 0.93 eV below HSE06's conduction-band bottom.", "At a charge of 0, with two unpaired electrons and 55% of the atoms' spin on one Au and two P, it has 4 P at 2.41 to 2.50 Å, where In had 4 P at 2.52 Å. At a charge of +1, with three unpaired electrons and 69% of the atoms' spin on one Au and four P, it has 4 P at 2.47 Å, where In had 4 P at 2.52 Å. At a charge of −1, with one unpaired electron and 72% of the atoms' spin on one Au and four P, it has 4 P at 2.45 Å, where In had 4 P at 2.52 Å. At a charge of −2, it has 4 P at 2.46 Å, where In had 4 P at 2.52 Å.", "The defect's own relaxation in DD-RSH-CAM gained 0.02 eV at +4, 0.02 eV at +3, 0.01 eV at +2, 0.00 eV at +1, 0.01 eV at 0, 0.00 eV at −1 and 0.00 eV at −2.", "At a charge of −2 the defect can capture a hole from the valence-band top, which frees 1.42 eV. The atoms then move, by 1.9 amu^½ Å in mass-weighted distance, and give 0.21 eV to phonons, so the emission peaks at 1.21 eV. Of that relaxation, 0.05 eV is the correction for the cell's size, mostly for the ions' polarisation beyond it. The motion and its forces are only those within the cell. By the forces that set off that motion, the phonons' mean energy is 37 meV, and so the Huang–Rhys factor is 5.7. That makes the band 0.21 eV wide at half its height in the cold, and 0.27 eV at 300 K. The two states' parabolas cross 1.7 eV up, which is the classical barrier to capture without light. Any error in DD-RSH-CAM's gap passes into these energies. Stiff modes rule the phonons' mean energy, so the Huang–Rhys factor is a lower bound. This isn't the light of a transition within Au's own d or f shells, which wasn't calculated. This hybrid's light, as it's calculated here, wasn't checked against measurement.", "Where Au has a partly filled d or f shell, its levels are less sure, since its starting structures and spins come from semilocal functionals, and a hybrid too can misplace such a shell.", "The search can miss holes that are trapped on separate anions, and the hybrid was given a further start for them only where its notes say so, on one choice of atoms. So a state with several holes may lie lower than any here, by some tenths of an eV or more, which would move or add levels on the valence band's side."]}, "run_times": ["HSE06 single point, with a search for lower states, in our DFT code, 2 runs (48 atoms): 66 to 431 s each on 8 vCPUs (AMD EPYC, Intel Xeon).", "HSE06 relaxation, with a search for lower states, in our DFT code, 10 runs (48 atoms): 46 to 746 s each on 8 vCPUs (AMD EPYC, Intel Xeon).", "HSE06 band edges of the host in our DFT code (8 atoms): 6 s on 16 vCPUs (AMD EPYC).", "HSE06 relaxation of the host's own cell in our DFT code (8 atoms): 13 s on 8 vCPUs (AMD EPYC).", "HSE06 band edges of the host in our DFT code (8 atoms): 20 s on 8 vCPUs (Intel Xeon).", "DD-RSH-CAM single point, with a search for lower states, in our DFT code, 2 runs (48 atoms): 91 to 942 s each on 8 vCPUs (AMD EPYC, Intel Xeon).", "DD-RSH-CAM relaxation, with a search for lower states, in our DFT code, 10 runs (48 atoms): 46 to 1,152 s each on 8 vCPUs (AMD EPYC, Intel Xeon).", "DD-RSH-CAM band edges of the host in our DFT code (8 atoms): 7 s on 16 vCPUs (AMD EPYC).", "DD-RSH-CAM relaxation of the host's own cell in our DFT code (8 atoms): 36 s on 8 vCPUs (Intel Xeon).", "DD-RSH-CAM band edges of the host in our DFT code (8 atoms): 10 s on 8 vCPUs (AMD EPYC).", "HSE06 single point of a reference in our DFT code, 2 runs (1 atoms): 9 to 15 s each on 8 vCPUs (AMD EPYC).", "r²SCAN single point, with a search for lower states, in our DFT code, 5 runs (48 atoms): 23 to 132 s each on 8 vCPUs (AMD EPYC, Intel Xeon).", "r²SCAN single point of a reference in our DFT code, 2 runs (1 atoms): 3 to 10 s each on 8 vCPUs (AMD EPYC, Intel Xeon).", "G₀W₀ of the host in our DFT code (8 atoms): 8 s on 16 vCPUs (Intel Xeon).", "G₀W₀ of a doped supercell in our DFT code (48 atoms): 260 s on 16 vCPUs (Intel Xeon)."]}